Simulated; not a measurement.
{"reaction": "SiH3(OMe) → SiH3 + OMe", "what": "Loss of OMe from methoxysilane as a radical, in the gas", "ligands": {"OMe": "methoxo"}, "about": "Each species is calculated as one uncharged molecule in vacuum, in its lowest form found, whatever its form in a real solid, liquid or vapour. Molecules are chosen to fill series, and some have never been made.", "series": ["Loss of OMe from MH3(OMe) as a radical, in the gas", "Loss of X from SiH3X as a radical, in the gas", "Loss of OMe from Si(OMe)Z3 as a radical, in the gas", "Loss of OMe from Si(OMe)ₙH₄₋ₙ as a radical, in the gas"], "method": {"program": "The DFT code, in Gaussian basis sets, with all electrons and scalar relativity (X2C).", "structures": "Shapes, conformers and spins were searched with the learned potential OrbMol-v2. The lowest few of each spin were then relaxed in PBE0-D3(BJ), which also gave the harmonic vibrations. That used x2c-TZVPPall on C and H, and the energies' basis on other atoms.", "energies": "Single points on those structures, each with a search for lower electronic states, in x2c-TZVPPall (quadruple zeta from K on) with added diffuse functions, and with no counterpoise correction. Open shells are unrestricted, and so is a singlet where that lowers it. Each species has the spin that is lowest in ωB97M-V, which is the main method. ωB97M(2) is a double hybrid.", "CCSD(T)": "On restricted Hartree–Fock orbitals, in x2c-TZVPPall, plus MP2's change on going to x2c-QZVPPall with added diffuse functions. Hf to Hg instead have cc-pwCVTZ-PP and cc-pwCVQZ-PP, with core potentials. The valence is correlated, with any shells just under it, and the rest is frozen. It isn't extrapolated to a complete basis.", "thermal_terms": "An ideal gas at 1 bar, of rigid rotors with PBE0-D3(BJ)'s unscaled harmonic vibrations. The entropy of modes under about 100 cm⁻¹ is damped by Grimme's formula. Only one conformer counts, so entropies and free energies of floppy molecules are rough. All the methods share these terms, and the spin–orbit shift.", "charges_and_bond_orders": "Intrinsic charges and spin populations come from the DFT code's own form of intrinsic atomic orbitals, and bond orders are Wiberg–Mayer indices in similar orbitals.", "spin_orbit_coupling": "Only degenerate radicals' first-order lowering is counted, from their PBE0 orbitals, or for a free atom from the DFT code's built-in PBE atom."}, "check_against_measurements": "This reaction counts as unchecked, as the check had too few cases like it. On 36 measured main-group bond enthalpies (nearly all to H, halogens or alkyls, and none of them to Ga or In), ωB97M-V is off by a mean of 10 kJ/mol (3.1%), and passes the marks that were set beforehand.", "check_of_the_search": "Of 139 random reactions that were searched again, with 2.5 times the effort and other random starts, 0 of 263 species and 2 of 32 saddles came out over 4 kJ/mol lower. The largest fall in a barrier was 41 kJ/mol (13%). The reaction enthalpies moved by a mean of 0.1 kJ/mol (0.04%). That leaves out 1 whose repeat hadn't ended.", "products_less_reactants": {"enthalpy_at_298_K_kJ_per_mol": {"ωB97M-V": 456.8, "PBE0-D3(BJ)": 428.9, "r²SCAN-D4": 422.6, "ωB97M(2)": 461.2, "CCSD(T)": 461.5}, "agreement": "The 5 values agree on its sign. They span 39 kJ/mol, or 9% of ωB97M-V's.", "its_parts_kJ_per_mol": {"ωB97M-V electronic energy": 477.5, "spin–orbit shift": -0.8, "PBE0-D3(BJ) zero-point energy": -25.0, "heating to 298 K": 5.1}, "PBE0-D3(BJ)_entropy_at_298_K_J_per_mol_K": 154, "ωB97M-V_Gibbs_energy_at_1_bar_kJ_per_mol": {"298 K": 411, "500 K": 379, "700 K": 347}, "D3(BJ)_dispersion's_part_of_PBE0's_value_kJ_per_mol": 5.2}, "the_broken_bond_in_PBE0-D3(BJ)": {"ligand": "OMe", "distances_Å": {"Si–O": 1.642}, "bond_order": 0.79, "relaxed_force_constant_N_per_m": 468, "ligand's_intrinsic_charge_e": -0.45, "ligand's_Bader_charge_e": -0.82, "electronic_energy_to_part_the_unrelaxed_fragments_kJ_per_mol": 455, "their_relaxation_afterwards_kJ_per_mol": {"the rest": -1, "the ligand": -6}}, "ceilings_on_the_rate": {"method": "A rough ceiling, as no path was searched: the equilibrium constant, times the rate at which the two products would rejoin if every collision of hard spheres 5 Å across did so, and at most kT/h. A barrier to rejoining, a change of spin or the need to line up makes the real rate lower, perhaps by powers of ten. It's the forward rate alone, in the high-pressure limit, so a small molecule at a reactor's pressure can be far slower, and a surface far faster. The rates aren't checked against measurements, and an error of 10 kJ/mol changes one 8-fold at 300 °C. The methods share their entropies, whose error can be tenfold too, and isn't in the spread.", "200 °C": {"log10_of_the_rate_per_s": {"ωB97M-V": -32.3, "PBE0-D3(BJ)": -29.2, "r²SCAN-D4": -28.5, "ωB97M(2)": -32.8, "CCSD(T)": -32.8}, "spread_across_methods_in_powers_of_ten": 4.3, "in_ωB97M-V": {"set_by": "the products' parting", "ΔH_kJ_per_mol": 457, "log10_of_the_prefactor_of_exp(−ΔH/RT)_per_s": 18.2}}, "300 °C": {"log10_of_the_rate_per_s": {"ωB97M-V": -23.5, "PBE0-D3(BJ)": -21.0, "r²SCAN-D4": -20.4, "ωB97M(2)": -23.9, "CCSD(T)": -24.0}, "spread_across_methods_in_powers_of_ten": 3.5, "in_ωB97M-V": {"set_by": "the products' parting", "ΔH_kJ_per_mol": 457, "log10_of_the_prefactor_of_exp(−ΔH/RT)_per_s": 18.1}}, "400 °C": {"log10_of_the_rate_per_s": {"ωB97M-V": -17.3, "PBE0-D3(BJ)": -15.2, "r²SCAN-D4": -14.7, "ωB97M(2)": -17.7, "CCSD(T)": -17.7}, "spread_across_methods_in_powers_of_ten": 3.0, "in_ωB97M-V": {"set_by": "the products' parting", "ΔH_kJ_per_mol": 456, "log10_of_the_prefactor_of_exp(−ΔH/RT)_per_s": 18.1}}}, "species": [{"species": "SiH3(OMe)", "name": "methoxysilane", "formula": "CH6OSi", "spin": "singlet", "starts_relaxed": {"by the learned potential": 16, "by DFT, until clearly higher": 1}, "in_PBE0-D3(BJ)": {"bonds_to_the_centre": [{"ligand": "H", "count": 2, "distances_Å": {"Si–H": 1.489}, "bond_order": 0.91, "relaxed_force_constant_N_per_m": 276, "ligand's_intrinsic_charge_e": -0.16}, {"ligand": "H", "count": 1, "distances_Å": {"Si–H": 1.479}, "bond_order": 0.95, "relaxed_force_constant_N_per_m": 291, "ligand's_intrinsic_charge_e": -0.13}, {"ligand": "OMe", "count": 1, "distances_Å": {"Si–O": 1.642}, "bond_order": 0.79, "relaxed_force_constant_N_per_m": 468, "ligand's_intrinsic_charge_e": -0.45}], "angles_degrees": {"H–Si–H": [108, 110], "H–Si–O": [107, 111]}, "centre's_charge_e": {"intrinsic": 0.91, "Bader": 2.86}, "dipole_moment_D": 1.08, "highest_filled_level_eV": -8.21, "orbital_gap_eV": 8.01, "zero_point_energy_kJ_per_mol": 175.9, "entropy_at_298_K_J_per_mol_K": 297, "strongest_harmonic_infrared_bands_[cm⁻¹,km/mol]": [[953, 134], [974, 188], [1150, 164], [2197, 238], [2254, 102]], "atoms_Å": "Si 0.000 0.000 0.000; H -0.521 1.389 -0.130; H 0.545 -0.158 1.377; H 1.055 -0.252 -1.005; C -2.361 -1.144 0.496; O -1.189 -1.097 -0.285; H -2.133 -1.347 1.548; H -2.991 -1.948 0.117; H -2.921 -0.204 0.435"}}, {"species": "SiH3", "name": "silyl radical", "formula": "H3Si", "spin": "doublet", "⟨S²⟩_in_ωB97M-V": 0.751, "starts_relaxed": {"by the learned potential": 16, "by DFT, until clearly higher": 3}, "in_PBE0-D3(BJ)": {"bonds_to_the_centre": [{"ligand": "H", "count": 3, "distances_Å": {"Si–H": 1.485}, "bond_order": 0.98, "relaxed_force_constant_N_per_m": 282, "ligand's_intrinsic_charge_e": -0.1}], "angles_degrees": {"H–Si–H": [111]}, "centre's_charge_e": {"intrinsic": 0.3, "Bader": 2.0}, "centre's_intrinsic_spin_population": 1.01, "dipole_moment_D": 0.01, "highest_filled_level_eV": -6.4, "orbital_gap_eV": 3.84, "zero_point_energy_kJ_per_mol": 55.4, "entropy_at_298_K_J_per_mol_K": 217, "strongest_harmonic_infrared_bands_[cm⁻¹,km/mol]": [[746, 54], [925, 114], [2195, 7], [2235, 209]], "atoms_Å": "Si 0.000 0.000 0.000; H 1.078 -0.775 -0.666; H 0.330 1.447 0.047; H -0.283 -0.531 1.358"}}, {"species": "OMe", "name": "methoxyl radical", "formula": "CH3O", "smiles": "C[O]", "spin": "doublet", "⟨S²⟩_in_ωB97M-V": 0.754}], "run_times": ["search over shapes, conformers and spins, with the learned potential OrbMol-v2, 3 runs (4 to 9 atoms): 11 to 38 s each on 4 vCPUs (AMD EPYC).", "PBE0-D3(BJ) relaxations and vibrations, in the DFT code, 3 runs (4 to 9 atoms): 10 to 26 s each on 4 vCPUs (AMD EPYC).", "single points in four functionals, with PBE0's charges and bond orders, in the DFT code, 3 runs (4 to 9 atoms): 11 to 21 s each on 4 vCPUs (AMD EPYC).", "CCSD(T) in a triple-zeta basis, and MP2 in a quadruple-zeta one, in the DFT code (9 atoms): 10 s on 8 vCPUs (AMD EPYC).", "CCSD(T) in a triple-zeta basis, and MP2 in a quadruple-zeta one, in the DFT code, 2 runs (4 to 5 atoms): 4 to 16 s each on 4 vCPUs (AMD EPYC).", "PBE0-D3(BJ) single points of the two unrelaxed fragments, in the DFT code (5 atoms): 7 s on 4 vCPUs (AMD EPYC)."]}